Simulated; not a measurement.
{"formula": "CsHg2Np3Cl12", "space_group": "C2/m", "property": "Bader charges", "method": {"name": "r²SCAN+U (U = 1 eV on Np), with Bader's analysis of the density", "program": "our DFT code", "known_error": "In our tests on over 100 crystals, our DFT code's and VASP's mean charges of an element differed by 0.01 e in the median, and by about 0.3 e at most, in perchlorates, where our DFT code's match a calculation with all the electrons."}, "notes": ["Sites are numbered by element in the order of the structure's list, and are given only where an element's atoms differ by 0.05 e or more.", "A Bader charge is not an oxidation state: in a salt it's usually smaller, and in an alloy it also counts how the atoms share the space.", "Our own script averages the atoms' charges, and gives any maximum of the density on a bond between two like atoms of a non-metal or metalloid to those atoms.", "Electrons between the atoms, as in an electride, count as an atom's unless the density has a maximum there.", "The values leave out spin–orbit coupling.", "The remaining notes are on the crystal's structure and ground state.", "The ground state's moments on neptunium are the spins alone, without the orbital moments that spin–orbit coupling brings. The real moments on neptunium, and their order, may be quite different, or they may vanish.", "r²SCAN+U can choose the wrong magnetic order, or give one to a crystal that really has none.", "With a U, an order of the f orbitals can distort a crystal far more than it really does."], "caution": "The crystal's structure or ground state is in some doubt; see the notes after the results.", "values": {"mean_charges_e": {"Cs": 0.87, "Hg": 0.27, "Np": 2.21, "Cl": -0.67}, "charges_of_unlike_sites_e": {"Np1": 2.33, "Np2": 2.15, "Cl1": -0.57, "Cl2": -0.72, "Cl3": -0.69, "Cl4": -0.67}, "mean_basin_volumes_Å3": {"Cs": 34.8, "Hg": 40.9, "Np": 20.1, "Cl": 34.4}}, "structure": {"cell": {"a": 14.719, "b": 10.392, "c": 8.803, "beta": 113.06}, "sites": [["Cs", "2a", 0, 0, 0], ["Hg", "4i", 0.4422, 0, 0.6063], ["Np", "2c", 0, 0, 0.5], ["Np", "4e", 0.25, 0.25, 0], ["Cl", "4i", 0.1528, 0, 0.4378], ["Cl", "4i", 0.2627, 0, 0.1134], ["Cl", "8j", 0.0766, 0.1843, 0.7284], ["Cl", "8j", 0.1396, 0.3049, 0.1636]], "relaxed_in": "r²SCAN+U (U = 1 eV on Np)", "starting_structure": "a calculated one from the Alexandria database"}, "ground_state": {"method": "r²SCAN+U", "program": "our DFT code", "energy_above_hull_meV_per_atom": 190, "magnetic_order": "ferromagnetic", "kind_of_order_is_decided_in_this_method": false}, "notes_on_the_results": {"notes": ["The basins leave out 5% of the cell, where the density is under 0.001 electrons per bohr³.", "The remaining notes are on the crystal's structure and ground state.", "The crystal's relaxation began in space group R-3m with 18 atoms in the primitive cell, and didn't keep that symmetry.", "The magnetic order is undecided, since the lowest states are too close to rank with confidence.", "The crystal comes out as a metal with its U, which suits insulators: a U favours moments, and an order of charges or orbitals that would open a gap can be missed.", "Spin–orbit coupling takes the ground state's density of states at the Fermi level from 0.11 to 0.17 per eV per atom."]}, "run_times": {"this_property": ["Our DFT code, r²SCAN+U single point with Bader charges (18 atoms, 150 k-points, spin-polarised): 84 s on 16 vCPUs (AMD EPYC)."]}}